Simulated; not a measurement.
{"material": "amorphous La₈₁Si₁₉ oxide", "family": "amorphous high-κ oxides", "design": {"base": "La", "second": "Si", "second_percent": 19, "third": null, "third_percent": 0, "fourth": null, "fourth_percent": 0, "nitrogen": 0}, "nominal_atomic_percent": {"La": 31.21, "O": 61.46, "Si": 7.32}, "method": "One cell of this glass, which learned potentials quenched from the melt and DFT then relaxed. One cell's values scatter about the glass's. Springs kept the hot anions from pairing. So fast a quench leaves more disorder than a real glass has, and the composition may really crystallise or unmix. VASP then calculated the cells in r²SCAN+rVV10 at one k-point, without spin. A cell counts as relaxed if no force is over 0.15 eV/Å. A learned potential proposes how the ions follow a strain or a field, and directions in which it slides are pinned. That can leave one cell's modulus a fifth too high. The moduli are Voigt's averages, an upper bound. Neighbours are counted within 1.32 times the cation's usual distance to its three nearest anions, and their means are over the cations. The mean bond length averages each kind of bond's median. The formation energy is from the elements' crystals and molecules, whose runs had their own cutoff and k-meshes, with no correction. The electrons' responses are plain r²SCAN's. The spectrum is of independent electrons on a finer mesh, with the empty bands raised by HSE06's shift. Tauc's line is fitted where α is 30,000 to 200,000 per cm, and no gap is given where it ends well below the cells' lowest transitions. The index is at 633 nm, from ε∞ in a finite field, with that spectrum's dispersion.", "check_against_measurements": {"summary": "Against measurements on dense films and bulk glasses of oxides and oxynitrides, this method's mean error, and its root-mean-square error in a change, were: density 1% low and 5% (45 cases); Young's modulus 18% low and 21% (29 cases); index 1% high and 3% (34 cases); dielectric constant κ 3% low and 37% (76 cases); Tauc gap 13% low and 23% (31 cases, and 1 with no value). Over amorphous materials of all sorts, they were 1% high and 2% for 50 bond lengths, and 1% high and 13% for 53 coordination numbers. No formation energy or thermal conductivity was compared.", "properties": {"density": {"bar": "met", "least_change_taken_as_resolved": "12%"}, "Young's modulus": {"bar": "missed, with an error in a change of 21% (23% among films), against a bar of 11% and 64% for predicting no change", "least_change_taken_as_resolved": "26%"}, "refractive index": {"bar": "missed, with an error in a change of 4.1% among films, against a bar of 3.5% and 19% for predicting no change", "least_change_taken_as_resolved": "7%"}, "dielectric constant κ": {"bar": "missed, with an error in a change of 37% (45% among films), against a bar of 15% and 90% for predicting no change", "least_change_taken_as_resolved": "57%"}, "Tauc gap": {"bar": "missed, with an error in a change of 23%, against a bar of 9% and 39% for predicting no change", "least_change_taken_as_resolved": "26%"}, "mean bond length": {"bar": "missed, with an error in a change of 2.7% among films, against a bar of 2% and 22% for predicting no change", "least_change_taken_as_resolved": "4%"}, "mean coordination number": {"bar": "missed, with an error in a change of 13% (15% among films), against a bar of 10% and 69% for predicting no change", "least_change_taken_as_resolved": "17%"}}}, "known_limit": "In the comparison with measurements, five of nine films with much La or Zr had a calculated κ of 1.6 to 1.8 times the measured one, though two of LaLuO₃ had a third too little. So a rise in κ that comes from adding either may not be real.", "atoms_in_the_cell": {"La": 32, "O": 64, "Si": 8}, "density_g_per_cm3": 5.724, "youngs_modulus_gpa": 72.279, "mean_coordination": 6.125, "mean_bond_length_angstrom": 2.373, "formation_energy_ev_per_atom": -3.599, "static_dielectric_constant": 20.177, "refractive_index": 1.986, "tauc_gap_ev": 5.328, "bulk_modulus_gpa": 76.147, "shear_modulus_gpa": 26.933, "electronic_dielectric_constant": 3.835, "hse06_gap_between_levels_at_gamma_ev": 5.078, "failures": [], "structure_from_the_learned_potential": {"cubic_cell_side_angstrom": 11.816, "positions_angstrom": {"La": [[5.206, 7.535, 0.449], [8.475, 9.783, 1.382], [10.572, 2.837, 5.537], [1.523, 1.19, 7.368], [8.069, 5.22, 10.399], [1.175, 10.865, 4.074], [6.419, 1.076, 10.11], [10.728, 8.116, 10.308], [2.16, 7.045, 2.429], [10.148, 11.494, 9.812], [10.572, 5.905, 7.525], [3.231, 10.069, 9.807], [5.006, 6.706, 8.4], [9.56, 11.22, 5.67], [5.052, 5.489, 4.375], [4.276, 11.109, 1.81], [7.107, 8.682, 4.17], [1.671, 1.551, 0.359], [1.95, 5.137, 6.46], [4.521, 10.85, 6.029], [8.075, 8.723, 7.796], [8.37, 5.35, 2.203], [2.488, 2.325, 3.867], [0.897, 9.869, 0.657], [10.673, 8.003, 4.156], [9.915, 2.019, 1.507], [0.786, 8.925, 7.4], [7.073, 1.637, 4.631], [11.176, 2.991, 9.729], [4.582, 3.877, 1.187], [4.978, 3.104, 7.109], [2.192, 6.031, 10.522]], "O": [[2.792, 2.843, 6.194], [5.908, 1.839, 0.378], [11.146, 1.336, 11.349], [4.925, 8.296, 5.538], [2.781, 10.985, 7.654], [3.455, 1.749, 1.828], [9.109, 6.918, 9.142], [0.537, 2.959, 2.114], [5.563, 0.955, 6.353], [9.284, 3.989, 8.621], [5.897, 9.009, 8.937], [9.125, 9.965, 3.764], [6.852, 3.126, 8.726], [0.674, 4.302, 4.378], [10.317, 9.953, 11.778], [3.149, 4.423, 8.815], [8.821, 7.62, 2.577], [11.396, 9.865, 5.549], [8.972, 7.48, 5.912], [0.41, 6.878, 8.942], [0.57, 1.152, 5.21], [10.184, 9.557, 8.311], [5.894, 3.483, 4.956], [5.443, 10.694, 10.947], [7.55, 2.583, 2.341], [5.933, 5.946, 10.413], [10.17, 3.866, 3.219], [0.573, 7.192, 0.237], [0.153, 7.017, 6.045], [11.216, 0.989, 8.197], [6.153, 5.682, 1.756], [0.899, 9.664, 9.933], [6.14, 9.253, 2.173], [4.353, 5.302, 6.56], [3.662, 7.787, 10.236], [3.471, 4.348, 3.141], [0.152, 4.713, 11.36], [3.176, 8.913, 1.515], [7.25, 8.714, 11.273], [0.835, 11.752, 1.968], [4.265, 1.997, 9.312], [7.415, 10.19, 6.026], [11.717, 5.619, 2.117], [7.71, 10.756, 9.617], [2.483, 9.312, 5.403], [8.129, 0.484, 0.733], [3.453, 11.677, 4.1], [0.084, 3.901, 7.392], [9.039, 3.773, 0.255], [2.93, 7.573, 7.245], [3.09, 3.541, 11.254], [7.32, 6.179, 4.402], [2.923, 6.779, 4.681], [8.529, 2.074, 6.786], [6.281, 0.353, 2.639], [9.894, 6.363, 0.177], [9.101, 4.861, 5.846], [7.058, 6.301, 7.102], [9.429, 1.205, 4.257], [2.711, 11.319, 11.692], [3.387, 6.044, 0.751], [8.732, 1.595, 9.441], [1.672, 2.271, 9.579], [0.544, 8.805, 2.819]], "Si": [[8.057, 6.084, 5.842], [8.353, 2.682, 8.27], [11.404, 5.891, 0.484], [11.742, 4.182, 2.96], [6.576, 9.756, 10.239], [6.947, 1.318, 1.516], [3.101, 3.055, 9.715], [3.33, 7.974, 5.701]]}}, "structure_relaxed_by_dft": {"cubic_cell_side_angstrom": 11.82, "positions_angstrom": {"La": [[5.194, 7.557, 0.447], [8.451, 9.767, 1.373], [10.582, 2.832, 5.536], [1.533, 1.192, 7.389], [8.06, 5.203, 10.398], [1.186, 10.864, 4.109], [6.412, 1.096, 10.099], [10.723, 8.107, 10.329], [2.141, 7.075, 2.423], [10.137, 11.501, 9.83], [10.566, 5.897, 7.536], [3.227, 10.07, 9.816], [5.005, 6.68, 8.402], [9.537, 11.212, 5.636], [5.055, 5.491, 4.367], [4.24, 11.151, 1.807], [7.101, 8.653, 4.178], [1.688, 1.589, 0.346], [1.954, 5.121, 6.45], [4.554, 10.846, 6.049], [8.076, 8.724, 7.81], [8.371, 5.357, 2.209], [2.496, 2.301, 3.866], [0.885, 9.909, 0.655], [10.677, 8.013, 4.165], [9.908, 2.034, 1.497], [0.781, 8.896, 7.406], [7.083, 1.645, 4.617], [11.185, 2.989, 9.725], [4.586, 3.899, 1.194], [4.998, 3.102, 7.095], [2.182, 6.053, 10.53]], "O": [[2.799, 2.831, 6.203], [5.917, 1.866, 0.354], [11.17, 1.327, 11.372], [4.937, 8.279, 5.538], [2.812, 10.999, 7.666], [3.47, 1.753, 1.821], [9.111, 6.917, 9.154], [0.54, 2.947, 2.118], [5.589, 0.954, 6.353], [9.296, 3.993, 8.621], [5.891, 9.011, 8.923], [9.11, 9.974, 3.751], [6.854, 3.14, 8.719], [0.679, 4.287, 4.393], [10.317, 9.963, 11.788], [3.156, 4.472, 8.814], [8.829, 7.614, 2.588], [11.385, 9.866, 5.57], [8.962, 7.48, 5.917], [0.401, 6.869, 8.943], [0.571, 1.138, 5.229], [10.182, 9.548, 8.335], [5.915, 3.48, 4.947], [5.433, 10.704, 10.949], [7.534, 2.615, 2.337], [5.931, 5.923, 10.429], [10.169, 3.875, 3.214], [0.569, 7.193, 0.236], [0.131, 7.017, 6.037], [11.238, 0.994, 8.244], [6.137, 5.706, 1.784], [0.905, 9.634, 9.94], [6.149, 9.244, 2.172], [4.362, 5.294, 6.547], [3.666, 7.786, 10.241], [3.482, 4.32, 3.16], [0.155, 4.697, 11.37], [3.169, 8.936, 1.502], [7.248, 8.721, 11.262], [0.983, 11.76, 2.008], [4.274, 2.029, 9.287], [7.391, 10.168, 6.022], [11.737, 5.615, 2.126], [7.705, 10.772, 9.602], [2.482, 9.305, 5.413], [8.134, 0.485, 0.749], [3.473, 11.676, 4.124], [0.077, 3.896, 7.388], [9.03, 3.769, 0.255], [2.932, 7.55, 7.243], [3.114, 3.565, 11.253], [7.32, 6.161, 4.409], [2.92, 6.779, 4.663], [8.542, 2.078, 6.781], [6.256, 0.378, 2.63], [9.891, 6.346, 0.192], [9.119, 4.853, 5.847], [7.061, 6.276, 7.121], [9.442, 1.217, 4.238], [2.69, 11.354, 11.661], [3.374, 6.062, 0.77], [8.725, 1.598, 9.445], [1.68, 2.312, 9.575], [0.533, 8.834, 2.816]], "Si": [[8.058, 6.067, 5.852], [8.358, 2.687, 8.268], [11.408, 5.881, 0.492], [11.752, 4.175, 2.971], [6.569, 9.77, 10.229], [6.943, 1.338, 1.509], [3.117, 3.092, 9.707], [3.336, 7.966, 5.699]]}}, "run_times": ["melt and quench on the learned potential PET-MAD-S 1.6 (with VASP's single points, to correct its pressure), 6 runs (101 to 104 atoms): 4,390 to 8,163 s each on 4 vCPUs (AMD EPYC, Intel Xeon).", "r²SCAN+rVV10 relaxation in VASP, 6 runs (101 to 104 atoms): 681 to 1,294 s each on 16 vCPUs (AMD EPYC, Intel Xeon).", "r²SCAN response to a field in VASP, 4 runs (101 to 104 atoms): 1,771 to 5,087 s each on 16 vCPUs (AMD EPYC, Intel Xeon).", "r²SCAN+rVV10 force constants in VASP, 4 runs (101 to 104 atoms): 1,684 to 2,998 s each on 16 vCPUs (AMD EPYC, Intel Xeon).", "r²SCAN+rVV10 elastic constants in VASP, 6 runs (101 to 104 atoms): 2,502 to 3,332 s each on 16 vCPUs (AMD EPYC, Intel Xeon).", "HSE06 levels in VASP, 4 runs (101 to 104 atoms): 468 to 541 s each on 16 vCPUs (AMD EPYC, Intel Xeon).", "r²SCAN optical spectrum in VASP, 4 runs (101 to 104 atoms): 1,383 to 2,120 s each on 16 vCPUs (AMD EPYC, Intel Xeon).", "r²SCAN response to a field in VASP (again, by damped steps, as the Born charges had missed their sum rule) (104 atoms): 7,327 s on 16 vCPUs (AMD EPYC)."]}